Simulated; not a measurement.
{"formula": "AgMnHF6", "space_group": "P1", "property": "magnetic ground state among collinear orders", "method": {"name": "r²SCAN+U (U = 1.7 eV on Mn)", "program": "dft", "known_error": "On oxides and halides with a U in our tests, it told rightly whether a magnet has a net moment or is an antiferromagnet in 158 of 184, missed measured ordered moments by 0.3 μB on average, and gave an order to 10 of 11 that really have none. Its competing phases and elements may have used any of our builds. Put on one zero, their energies agreed within 0.13 meV per atom in nine of ten, but about one magnetic run in fifty ended in another state."}, "notes": ["The moments are spins alone, and a site's is that within a sphere whose radius is about 0.4 of its atom's shortest bond.", "A label such as F2 counts that element's sites, in the structure's order."], "caution": "Some of these results are doubtful; see the notes after them.", "values": {"magnetic_order": "ferrimagnetic", "kind_of_order_is_decided_in_this_method": true, "net_moment_μB_per_formula_unit": 3.0, "magnetisation_T": 0.31, "site_moments_μB": {"Ag": -0.52, "Mn": 3.13, "F2": -0.06, "F3": -0.07, "F4": -0.05, "F5": -0.05}, "list_of_orders": [{"order": "the ground state's order (spins opposed in all of the Ag–Mn pairs at 3.55 Å, all at 3.65 Å, all at 3.73 Å and all at 3.94 Å)", "energy_meV_per_magnetic_atom": -62}, {"order": "spins opposed in all of the Ag–Mn pairs at 3.55 Å, all at 3.65 Å, none at 3.73 Å and none at 3.94 Å", "energy_meV_per_magnetic_atom": -58}, {"order": "spins opposed in all of the Ag–Mn pairs at 3.55 Å, none at 3.65 Å, all at 3.73 Å and none at 3.94 Å", "energy_meV_per_magnetic_atom": -52}, {"order": "spins opposed in none of the Ag–Mn pairs at 3.55 Å, all at 3.65 Å, all at 3.73 Å and all at 3.94 Å", "energy_meV_per_magnetic_atom": -49}, {"order": "parallel spins", "energy_meV_per_magnetic_atom": 0}]}, "structure": {"cell": {"a": 4.957, "b": 5.051, "c": 5.051, "alpha": 100.43, "beta": 115.34, "gamma": 89.71}, "sites": [["Ag", "1a", 0, 0, 0], ["Mn", "1a", 0.3502, 0.4798, 0.6742], ["H", "1a", 0.8506, 0.5184, 0.2063], ["F", "1a", 0.0704, 0.237, 0.6442], ["F", "1a", 0.3141, 0.7109, 0.9857], ["F", "1a", 0.3661, 0.2639, 0.3412], ["F", "1a", 0.6239, 0.7318, 0.6808], ["F", "1a", 0.6934, 0.3088, 0.9762], ["F", "1a", 0.9898, 0.67, 0.3609]], "relaxed_in": "r²SCAN+U (U = 1.7 eV on Mn)", "starting_structure": "a calculated one from the Alexandria database"}, "ground_state": {"method": "r²SCAN+U", "program": "dft", "energy_above_hull_meV_per_atom": 40}, "notes_on_the_results": {"notes": ["By their coarse meshes of k-points, the list's energies can be several meV off.", "Spins are opposed in all of the Ag–Mn pairs at 3.53 Å and in all at 3.67 Å. The pairs that F bridges at over 140° are Ag–F–Mn at 3.97 Å (142°), all opposed.", "This is the lowest state found from 22 collinear starts. The list's distances and energies, per Ag or Mn atom, are from rougher runs with fewer k-points, on the structure relaxed from parallel spins. With the two compared states relaxed and with the full k-points, this state lies 82 meV per Ag or Mn atom below parallel spins. The list leaves out further states, from −49 up.", "The electrons with a U may settle in several states, and this is the lowest that a search found in this cell.", "The crystal has moments on Ag, which has no U, and in our tests on such compounds so narrow a gap in r²SCAN+U was typically a seventh of HSE06's."]}}